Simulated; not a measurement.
{"formula": "ZrTaAl4", "space_group": "F-43m", "property": "optical response and colour of a metal", "method": {"name": "r²SCAN", "program": "dft", "known_error": "In our tests on 21 metals, its reflectance near 633 nm missed the measured one by 4 percentage points in the median, but by 19 to 28 in copper, TiN and AuAl₂, and in an earlier test by 38 in VN."}, "notes": ["The spectrum is that of independent particles, without local fields or spin–orbit coupling. The free electrons' damping isn't calculated, but taken as 0.1 eV. The transitions between bands are smeared by 0.1 eV, and their lifetimes, which would smooth peaks and dips, are left out.", "A reflectance is a flat surface's at normal incidence, and the colour is that of its mirror reflection in daylight. They and ε are means over polarisations. The film is free-standing and has that mean ε, and the sunlight is AM1.5G. The sphere is far smaller than the wavelength, and a value for a range is a mean over photon energy. The dip is the lowest clear local minimum from 390 to 750 nm, and its place is only rough.", "The lowest plasmon is taken as the first energy at which ε₁ rises through zero with an ε₂ under 2, or under 5 if that zero is sharp. The strongest peak of energy loss can lie far higher. Over 8 eV ε₁ often grazes zero, so the plasmon can be many eV wide, and another zero could have counted. Its energy hasn't been tested against measurement."], "values": {"unscreened_plasma_energy_of_free_electrons_eV": 4.23, "lowest_plasmon_eV": 17.38, "interband_onset_eV": null, "reflectance_percent": {"450 nm": 55, "550 nm": 52, "633 nm": 55, "650 nm": 53}, "permittivity_at_633_nm": {"ε1": 8.2, "ε2": 27}, "dip_in_reflectance": {"wavelength_nm": 720, "reflectance_percent": 48}, "interband_ε2": {"0.5 eV": 73, "0.75 eV": 35, "1 eV": 30, "1.25 eV": 22, "1.5 eV": 20, "2 eV": 26, "3 eV": 18, "5 eV": 13}, "colour_CIELAB": {"L*": 78, "a*": 2, "b*": -2, "C*": 2}, "sunlight_absorbed_by_an_opaque_piece_percent": 44, "daylight_through_a_10_nm_film_percent": 19, "absorption_of_a_small_sphere_in_water_um2_per_um3": {"400 to 700 nm": 11, "700 to 1350 nm": 5.7}, "mean_interband_ε2_from_800_to_2500_nm": 33}, "structure": {"cell": {"a": 7.345}, "sites": [["Zr", "4a", 0, 0, 0], ["Ta", "4c", 0.25, 0.25, 0.25], ["Al", "16e", 0.6249, 0.6249, 0.6249]], "relaxed_in": "r²SCAN", "starting_structure": "a calculated one from the Alexandria database"}, "ground_state": {"method": "r²SCAN", "program": "dft", "energy_above_hull_meV_per_atom": 69, "magnetic_order": "none"}, "notes_on_the_results": {"notes": ["The mean ε₁ first rises through zero at 1.29 eV, but with an ε₂ of 22 that is too damped to count as a plasmon. The lowest zero that is sharp, or has little loss, is the plasmon at 17.38 eV.", "Up to 8 eV, the mean ε₂ of the transitions between bands has a local peak of 26 at 2.0 eV. It is already over 1 at 0.3 eV, the lowest energy that is looked at, so no onset is given. A clear window, in which it stays under 1 just above the plasmon, is looked for only where the plasmon lies under 5 eV.", "Between 0.5 and 5 eV, a small sphere of it in water absorbs with its most prominent peak at 1.64 eV, where its cross-section for each volume is 7.1 μm² per μm³ and ε is 6.8 + 19i. By 5 eV that cross-section has risen further, to 42. The sphere's plasmon needs ε₁ near −3.5 and a small ε₂."]}, "run_times": {"this_property": ["r²SCAN single point with independent-particle optics (6 atoms, 9×9×9 k-mesh, 61 bands, k·p interpolation between the k-points): 24 s on 4 vCPUs (AMD EPYC)."]}}